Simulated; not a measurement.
{"formula": "BaSbO2F", "space_group": "Cmcm", "property": "orbital make-up of the electronic states", "method": {"name": "r²SCAN, with Löwdin's projections of the states", "program": "our DFT code", "known_error": "In our tests on 61 crystals, our DFT code and VASP agreed within 0.05 eV on a centre and 1 point on a share nine times in ten, but another choice of orbitals often changes a share by 10 to 60% of itself, and typically moves a centre by 0.1 eV, or by 0.3 for an early metal's d and 0.7 for a metal's p."}, "notes": ["Our DFT code projects the states on free atoms' orbitals, made orthogonal by Löwdin's method, and our own script averages over energy, so counts and shares are approximate.", "A shell's centre is the mean energy of the middle 80% of its filled states, over all its element's atoms, and its marks are the means around their 10% and 90% points. Its count includes its share of the bonds, so a formally empty shell has one too.", "What a shell has below the lowest energy that is counted, as in the 2s bands of N, O and F, is left out, so its count can be short.", "Energies are from the valence-band top, and states are counted down to −12 eV, or −17 for Ba 5p and Sb 5s. A shell may have gaps between its marks, so its centre is a mean and needn't be a level. Weight in a distant band can pull a mark far out, and the centre too.", "The shares of the highest filled and the lowest empty state are means over any states that are degenerate with them. Those within 0.3 eV can differ, since a flatter band nearby can outweigh that state.", "The rest of the states lies in shells that aren't named, such as most elements' outer s, or in no orbital, as between the atoms. Most metals' empty p shells aren't projected on, so their neighbours' counts and shares take in part of that weight.", "The empty d shell of Ba is projected on for the shares, and not for the counts.", "The d shell of Ba is wide enough to take in part of the neighbours' states, so its weight in the filled states can be too high.", "These states are calculated without spin–orbit coupling, which would split Ba 5p and Sb 5p.", "The remaining notes are on the crystal's structure and ground state.", "The gap in r²SCAN is typically 20 to 30% too narrow, by our tests."], "values": {"filled_shells": {"Ba 5p": {"electrons_per_atom": 5.9, "centre_eV": -11.25, "lower_mark_eV": -11.4, "upper_mark_eV": -10.7}, "Sb 5s": {"electrons_per_atom": 1.4, "centre_eV": -6.49, "lower_mark_eV": -9.4, "upper_mark_eV": -0.6}, "Sb 5p": {"electrons_per_atom": 1.7, "centre_eV": -3.35, "lower_mark_eV": -5.4, "upper_mark_eV": -0.5}, "O 2p": {"electrons_per_atom": 5.1, "centre_eV": -2.92, "lower_mark_eV": -6.4, "upper_mark_eV": -1.1}, "F 2p": {"electrons_per_atom": 5.8, "centre_eV": -2.76, "lower_mark_eV": -3.1, "upper_mark_eV": -2.4}}, "shares_within_0.3_eV_of_the_valence_band_top_percent": {"O 2p": 49, "Sb 5p": 22, "Sb 5s": 16, "Ba 5d": 5, "F 2p": 3, "the rest": 5}, "shares_within_0.3_eV_of_the_conduction_band_bottom_percent": {"Sb 5p": 49, "Ba 5d": 19, "F 2p": 3, "O 2p": 2, "the rest": 27}, "shares_of_the_highest_filled_state_percent": {"O 2p": 48, "Sb 5p": 22, "Sb 5s": 15, "Ba 5d": 6, "F 2p": 4, "the rest": 5}, "shares_of_the_lowest_empty_state_percent": {"Sb 5p": 47, "Ba 5d": 18, "F 2p": 3, "the rest": 31}}, "structure": {"cell": {"a": 5.56, "b": 12.583, "c": 5.328}, "sites": [["Ba", "4c", 0, 0.1456, 0.25], ["Sb", "4c", 0, 0.4282, 0.25], ["O", "8e", 0.2735, 0, 0], ["F", "4c", 0, 0.7573, 0.25]], "relaxed_in": "r²SCAN", "starting_structure": "a calculated one from the Open Quantum Materials Database"}, "ground_state": {"method": "r²SCAN", "program": "our DFT code", "energy_above_hull_meV_per_atom": 86, "magnetic_order": "none"}, "notes_on_the_results": {"notes": ["The highest energy at which Ba 5p holds most of the states is −11.08 eV, and the next band begins 1.45 eV above that."]}, "run_times": {"this_property": ["Our DFT code, r²SCAN single point with density of states, 2 runs (10 atoms, 5×5×5 k-mesh, 11×11×11 k-mesh for the density of states): 14 to 15 s each on 16 vCPUs (AMD EPYC).", "Of these, the runs added for the analysis of the shells (methods run: r²SCAN) used 4.0 vCPU-minutes.", "Of these, the runs added for the analysis of the band edges (methods run: r²SCAN) used 3.7 vCPU-minutes.", "A calculation may also rest on runs that weren't added for it."]}}